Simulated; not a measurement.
{"series": "CH3C(CH)O*, on the clean faces of conductors", "what_changes": "the face", "about": "These values are gathered from the members' own records, and the series may have further members that aren't given here. A pair of members is compared in the methods that have both. The methods disagree on it if two put it in opposite orders, each by more than any stated margin, and it's otherwise too close to tell if one is within that margin. Signs are counted likewise. A percentage is null where the mean size is within the margin. Agreement between methods doesn't show that they're right.", "quantities": [{"quantity": "the energy of 3 CH4(g) + H2O(g) → CH3C(CH)O* + 5 H2(g), in eV", "methods_and_checks": ["Plane-wave PAW DFT. rev-vdW-DF2 made the structures and vibrations, from starts that learned potentials proposed, and r²SCAN+rVV10, optB88-vdW and RPBE are single points on those structures. optB88-vdW is close kin to rev-vdW-DF2, so their agreement shows little, and RPBE has no dispersion, so it binds large fragments too weakly. A star marks what is adsorbed. Each fragment is alone in its cell on a clean face, where a film that grows is crowded and rough. Energies are electronic, with no zero-point energy unless they say so. Against 9 binding energies of H, O and small molecules on Ru, Rh and Ir, derived from measurements, the mean absolute error was 0.33 eV (29% of the mean size) in rev-vdW-DF2, 0.49 (43%) in r²SCAN+rVV10, 0.33 (29%) in optB88-vdW and 0.29 (25%) in RPBE. In rev-vdW-DF2, all of them were too strong. RPBE's error is mostly that of NH₃ and two alkanes, which it binds too weakly or not at all. In rev-vdW-DF2, 7 differences between them of over 0.2 eV (0.61 on average) were 25% off, and 100% had the right sign. So rev-vdW-DF2 missed our pass mark (0.2 eV and 25%, with differences under 50% off and 85% right in sign). Trends between faces are barely tested. No measured case had a halogen, a precursor or a large ligand, or was on Mo or a compound."], "members": [{"member": "Co(0001)", "rev-vdW-DF2": 2.56, "r²SCAN+rVV10": 2.64, "optB88-vdW": 2.55, "RPBE": 4.07}, {"member": "CoAl(110)", "rev-vdW-DF2": 2.22, "r²SCAN+rVV10": 2.54, "optB88-vdW": 2.17, "RPBE": 3.52}, {"member": "CoSi₂(110)", "rev-vdW-DF2": 2.07, "r²SCAN+rVV10": 2.23, "optB88-vdW": 2.0, "RPBE": 3.32}, {"member": "CoSi₂(111)", "rev-vdW-DF2": 2.21, "r²SCAN+rVV10": 2.41, "optB88-vdW": 2.16, "RPBE": 3.33}, {"member": "Cu(111)", "rev-vdW-DF2": 3.5, "r²SCAN+rVV10": 3.59, "optB88-vdW": 3.43, "RPBE": 4.68}, {"member": "Ir(100)", "rev-vdW-DF2": 1.82, "r²SCAN+rVV10": 1.9, "optB88-vdW": 1.81, "RPBE": 3.28}, {"member": "Ir(111)", "rev-vdW-DF2": 2.19, "r²SCAN+rVV10": 2.37, "optB88-vdW": 2.17, "RPBE": 3.47}, {"member": "Ir(211)", "rev-vdW-DF2": 1.79, "r²SCAN+rVV10": 1.98, "optB88-vdW": 1.75, "RPBE": 2.95}, {"member": "MnP-type RhSi(011)", "rev-vdW-DF2": 2.0, "r²SCAN+rVV10": 2.23, "optB88-vdW": 1.94, "RPBE": 3.14}, {"member": "Mo(110)", "rev-vdW-DF2": 1.26, "r²SCAN+rVV10": 1.46, "optB88-vdW": 1.26, "RPBE": 2.71}, {"member": "Mo(321)", "rev-vdW-DF2": 1.04, "r²SCAN+rVV10": 1.22, "optB88-vdW": 0.99, "RPBE": 2.38}, {"member": "Ni(111)", "rev-vdW-DF2": 2.68, "r²SCAN+rVV10": 2.85, "optB88-vdW": 2.63, "RPBE": 3.95}, {"member": "NiAl(100)", "rev-vdW-DF2": 0.93, "r²SCAN+rVV10": 1.14, "optB88-vdW": 0.75, "RPBE": 2.01}, {"member": "NiSi(111)", "rev-vdW-DF2": 1.61, "r²SCAN+rVV10": 1.74, "optB88-vdW": 1.53, "RPBE": 2.78}, {"member": "NiSi₂(111)", "rev-vdW-DF2": 2.33, "r²SCAN+rVV10": 2.59, "optB88-vdW": 2.16, "RPBE": 3.32}, {"member": "Pt(111)", "rev-vdW-DF2": 2.7, "r²SCAN+rVV10": 2.85, "optB88-vdW": 2.68, "RPBE": 3.98}, {"member": "Rh(111)", "rev-vdW-DF2": 2.42, "r²SCAN+rVV10": 2.62, "optB88-vdW": 2.36, "RPBE": 3.68}, {"member": "RhAl(110)", "rev-vdW-DF2": 2.54, "r²SCAN+rVV10": 2.76, "optB88-vdW": 2.44, "RPBE": 3.85}, {"member": "Ru(0001)", "rev-vdW-DF2": 2.05, "r²SCAN+rVV10": 2.29, "optB88-vdW": 2.02, "RPBE": 3.33}, {"member": "Ru(10-15)", "rev-vdW-DF2": 1.84, "r²SCAN+rVV10": 2.0, "optB88-vdW": 1.83, "RPBE": 3.36}, {"member": "RuAl(100)", "rev-vdW-DF2": 1.82, "r²SCAN+rVV10": 2.34, "optB88-vdW": 1.59, "RPBE": 2.7}, {"member": "RuAl(110)", "rev-vdW-DF2": 1.96, "r²SCAN+rVV10": 2.17, "optB88-vdW": 1.95, "RPBE": 3.35}, {"member": "TiN(100)", "rev-vdW-DF2": 2.55, "r²SCAN+rVV10": 2.63, "optB88-vdW": 2.29, "RPBE": 3.53}, {"member": "η₂-CuAl(001)", "rev-vdW-DF2": 1.65, "r²SCAN+rVV10": 2.07, "optB88-vdW": 1.42, "RPBE": 2.69}], "agreement": {"margin": 0.05, "all methods but RPBE": {"on_each_member's_sign": {"agree": 24, "disagree": 0}, "on_each_pair's_order": {"agree": 241, "disagree": 13, "too_close_to_tell": 22}}, "all methods": {"on_each_member's_sign": {"agree": 24, "disagree": 0}, "on_each_pair's_order": {"agree": 216, "disagree": 21, "too_close_to_tell": 39}}, "r²SCAN+rVV10 against rev-vdW-DF2": {"on_each_member's_sign": {"agree": 24, "disagree": 0}, "on_each_pair's_order": {"agree": 244, "disagree": 6, "too_close_to_tell": 26}, "mean_difference": 0.203, "mean_absolute_difference_as_percent_of_the_mean_size": 9.8, "mean_absolute_difference_in_changes_between_members_as_percent_of_their_mean_size": 16.5}, "optB88-vdW against rev-vdW-DF2": {"on_each_member's_sign": {"agree": 24, "disagree": 0}, "on_each_pair's_order": {"agree": 254, "disagree": 1, "too_close_to_tell": 21}, "mean_difference": -0.0775, "mean_absolute_difference_as_percent_of_the_mean_size": 3.7, "mean_absolute_difference_in_changes_between_members_as_percent_of_their_mean_size": 12.7}, "RPBE against rev-vdW-DF2": {"on_each_member's_sign": {"agree": 24, "disagree": 0}, "on_each_pair's_order": {"agree": 229, "disagree": 8, "too_close_to_tell": 39}, "mean_difference": 1.24, "mean_absolute_difference_as_percent_of_the_mean_size": 59.6, "mean_absolute_difference_in_changes_between_members_as_percent_of_their_mean_size": 30.5}}}]}